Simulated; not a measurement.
{"formula": "Yb2Te4O11", "space_group": "C2/c", "property": "orbital make-up of the electronic states", "method": {"name": "r²SCAN, with Löwdin's projections of the states", "program": "our DFT code", "known_error": "In our tests on 61 crystals, our DFT code and VASP agreed within 0.05 eV on a centre and 1 point on a share nine times in ten, but another choice of orbitals often changes a share by 10 to 60% of itself, and typically moves a centre by 0.1 eV, or by 0.3 for an early metal's d and 0.7 for a metal's p."}, "notes": ["Our DFT code projects the states on free atoms' orbitals, made orthogonal by Löwdin's method, and our own script averages over energy, so counts and shares are approximate.", "A shell's centre is the mean energy of the middle 80% of its filled states, over all its element's atoms, and its marks are the means around their 10% and 90% points. Its count includes its share of the bonds, so a formally empty shell has one too.", "What a shell has below the lowest energy that is counted, as in the 2s bands of N, O and F, is left out, so its count can be short.", "Energies are from the valence-band top, and states are counted down to −12 eV, or −17 for Te 5s. A shell may have gaps between its marks, so its centre is a mean and needn't be a level. Weight in a distant band can pull a mark far out, and the centre too.", "The shares of the highest filled and the lowest empty state are means over any states that are degenerate with them. Those within 0.3 eV can differ, since a flatter band nearby can outweigh that state.", "The rest of the states lies in shells that aren't named, such as most elements' outer s, or in no orbital, as between the atoms. Most metals' empty p shells aren't projected on, so their neighbours' counts and shares take in part of that weight.", "The d shell of Yb is wide enough to take in part of the neighbours' states, so its weight in the filled states can be too high.", "These states are calculated without spin–orbit coupling, which would split Te 5p and Yb 4f.", "The remaining notes are on the crystal's structure and ground state.", "r²SCAN binds trivalent Yb too weakly, by about 0.6 eV for each Yb atom beyond its usual error, and divalent YbCl₂ by 0.4, in our tests against measurement. It also puts Yb's filled 4f levels too high, which narrows the gap of a compound of divalent Yb or closes it.", "Beside the open 4f shell of trivalent Ce, Eu or Yb, the gap in r²SCAN usually opens at the 4f levels, and was 4 to 8 times too narrow in our tests on five oxides.", "r²SCAN can choose the wrong magnetic order, or give one to a crystal that really has none."], "caution": "The crystal's structure or ground state is in some doubt; see the notes after the results.", "structure": {"cell": {"a": 12.311, "b": 5.088, "c": 16.045, "beta": 105.78}, "sites": [["Yb", "8f", 0.1193, 0.2483, 0.0364], ["Te", "8f", 0.1213, 0.2191, 0.6977], ["Te", "8f", 0.1285, 0.2202, 0.3753], ["O", "4e", 0, 0.6491, 0.25], ["O", "8f", 0.0226, 0.0781, 0.5944], ["O", "8f", 0.0695, 0.3958, 0.4556], ["O", "8f", 0.1478, 0.4434, 0.1661], ["O", "8f", 0.2086, 0.0447, 0.9485], ["O", "8f", 0.2455, 0.0614, 0.6255]], "relaxed_in": "r²SCAN", "starting_structure": "a measured one from the Crystallography Open Database"}, "values": {"filled_shells": {"Yb 5d": {"electrons_per_atom": 1.2, "centre_eV": -3.55, "lower_mark_eV": -6.6, "upper_mark_eV": -1.4}, "Yb 4f": {"electrons_per_atom": 13.0, "centre_eV": -1.61, "lower_mark_eV": -2.7, "upper_mark_eV": -0.6}, "Te 5s": {"electrons_per_atom": 1.3, "centre_eV": -8.26, "lower_mark_eV": -10.6, "upper_mark_eV": -0.9}, "Te 5p": {"electrons_per_atom": 1.9, "centre_eV": -4.38, "lower_mark_eV": -6.3, "upper_mark_eV": -1.3}, "O 2p": {"electrons_per_atom": 5.0, "centre_eV": -2.76, "lower_mark_eV": -5.9, "upper_mark_eV": -0.9}}, "shares_within_0.3_eV_of_the_valence_band_top_percent": {"O 2p": 64, "Te 5s": 12, "Yb 4f": 10, "Te 5p": 9, "Yb 5d": 2, "the rest": 3}, "shares_within_0.3_eV_of_the_conduction_band_bottom_percent": {"Yb 4f": 92, "O 2p": 6, "Te 5p": 1, "the rest": 1}, "shares_of_the_highest_filled_state_percent": {"O 2p": 60, "Yb 4f": 20, "Te 5s": 10, "Te 5p": 7, "the rest": 2}, "shares_of_the_lowest_empty_state_percent": {"Yb 4f": 94, "O 2p": 4, "Te 5p": 1, "the rest": 1}, "other_spins_edge_below_the_valence_band_top_eV": 0.04, "other_spins_edge_above_the_conduction_band_bottom_eV": 3.18, "top_and_bottom_have_opposite_spins": false}, "ground_state": {"method": "r²SCAN", "program": "our DFT code", "energy_above_hull_meV_per_atom": 0, "magnetic_order": "ferromagnetic", "kind_of_order_is_decided_in_this_method": false}, "notes_on_the_results": {"notes": ["The remaining notes are on the crystal's structure and ground state.", "The magnetic order is undecided, since the lowest states are too close to rank with confidence.", "The ground state's band edges weren't searched for again with spin–orbit coupling, so its gap with that may be too wide."]}, "run_times": {"this_property": ["Our DFT code, r²SCAN single point with density of states (34 atoms, 7×7×7 k-mesh, 12×12×12 k-mesh for the density of states, spin-polarised): 21 min on 32 vCPUs (Intel Xeon)."]}}